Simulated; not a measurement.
{"reaction": "YCp3 + HF → YCp2F + CpH", "what": "Exchange of Cp in tris(cyclopentadienyl)yttrium with HF, in the gas", "ligands": {"Cp": "cyclopentadienyl"}, "about": "Each species is calculated as one uncharged molecule in vacuum, in its lowest form found, whatever its form in a real solid, liquid or vapour. Molecules are chosen to fill series, and some have never been made.", "series": ["Exchange of Cp in MCp3 with HF, in the gas", "Exchange of X in YX3 with HF, in the gas", "Exchange of Cp in YCp3 with a co-reactant, in the gas"], "method": {"program": "The DFT code, in Gaussian basis sets, with all electrons and scalar relativity (X2C).", "structures": "Shapes, conformers and spins were searched with the learned potential OrbMol-v2. The lowest few of each spin were then relaxed in PBE0-D3(BJ), which also gave the harmonic vibrations. That used x2c-TZVPPall on C and H, and the energies' basis on other atoms.", "energies": "Single points on those structures, each with a search for lower electronic states, in x2c-TZVPPall (quadruple zeta from K on) with added diffuse functions, and with no counterpoise correction. Open shells are unrestricted, and so is a singlet where that lowers it. Each species has the spin that is lowest in ωB97M-V, which is the main method. ωB97M(2) is a double hybrid.", "CCSD(T)": "On restricted Hartree–Fock orbitals, in x2c-TZVPPall, plus MP2's change on going to x2c-QZVPPall with added diffuse functions. Hf to Hg instead have cc-pwCVTZ-PP and cc-pwCVQZ-PP, with core potentials. The valence is correlated, with any shells just under it, and the rest is frozen. It isn't extrapolated to a complete basis.", "thermal_terms": "An ideal gas at 1 bar, of rigid rotors with PBE0-D3(BJ)'s unscaled harmonic vibrations. The entropy of modes under about 100 cm⁻¹ is damped by Grimme's formula. Only one conformer counts, so entropies and free energies of floppy molecules are rough. All the methods share these terms, and the spin–orbit shift.", "charges_and_bond_orders": "Intrinsic charges and spin populations come from the DFT code's own form of intrinsic atomic orbitals, and bond orders are Wiberg–Mayer indices in similar orbitals.", "spin_orbit_coupling": "Its shift is that of self-consistent two-component PBE0, in a triple-zeta basis with spin–orbit core potentials on heavy atoms. A light degenerate radical has its first-order lowering instead, and a free F, Cl or Br atom has its hydride's shift plus that lowering (an atom's from the DFT code's built-in PBE atom)."}, "check_against_measurements": "This reaction counts as unchecked, as the check had too few cases like it. On 30 measured exchange enthalpies (nearly all the mean, per ligand, of replacing all of a centre's halides, methyls or hydrides with HF or water), ωB97M-V is off by a mean of 5 kJ/mol (11%), and passes the marks that were set beforehand.", "check_of_the_search": "Of 139 random reactions that were searched again, with 2.5 times the effort and other random starts, 0 of 263 species and 2 of 32 saddles came out over 4 kJ/mol lower. The largest fall in a barrier was 41 kJ/mol (13%). The reaction enthalpies moved by a mean of 0.1 kJ/mol (0.04%). That leaves out 1 whose repeat hadn't ended.", "products_less_reactants": {"enthalpy_at_298_K_kJ_per_mol": {"ωB97M-V": -37.4, "PBE0-D3(BJ)": -37.6, "r²SCAN-D4": -46.0, "ωB97M(2)": -33.7, "CCSD(T)": -32.0}, "agreement": "The 5 values agree on its sign. They span 14 kJ/mol, or 37% of ωB97M-V's.", "its_parts_kJ_per_mol": {"ωB97M-V electronic energy": -36.1, "spin–orbit shift": 0.0, "PBE0-D3(BJ) zero-point energy": 1.6, "heating to 298 K": -2.9}, "PBE0-D3(BJ)_entropy_at_298_K_J_per_mol_K": 74, "ωB97M-V_Gibbs_energy_at_1_bar_kJ_per_mol": {"298 K": -59, "500 K": -74, "700 K": -87}, "D3(BJ)_dispersion's_part_of_PBE0's_value_kJ_per_mol": 21.1}, "barrier": {"path": "One step, in the reactant's spin, in which one molecule of the co-reactant binds to the centre, and passes a hydrogen to the leaving ligand's donor atom. No other mechanism was searched, and one may be faster. Any complex of the two reactants isn't calculated here. Where a Lewis acid meets a base such as NH3 or H2O, the barrier from their complex can be higher by 100 kJ/mol or more.", "search": "It's the lowest found in 32 tries with the learned potential OrbMol-v2, refined in PBE0-D3(BJ). It was followed downhill to both sides in PBE0-D3(BJ) too. ", "check_against_measurements": "This kind of step is unchecked, as the check had no such case. A check on 9 measured activation energies (of β-hydride elimination from alkyls of B, Al and Ga, and of the decay of SiH4, Si2H6 and GeH4) missed its marks, as only 5 gave a saddle in PBE0. With ωB97M-V added for such saddles, 9 of the same cases give one, and ωB97M-V is off by a mean of 10 kJ/mol (6.3%), and most on Si2H6, whose saddle lies under its products. Its changes between like molecules are 83% off, and too few are clear for a verdict.", "notes": ["The saddle lies below the separate reactants, which first bind to each other."], "from_the_separate_reactants_to_the_saddle_without_tunnelling": {"enthalpy_at_298_K_kJ_per_mol": {"ωB97M-V": -26.1, "PBE0-D3(BJ)": -33.3, "r²SCAN-D4": -47.0, "ωB97M(2)": -20.5, "CCSD(T)": -18.1}, "agreement": "The 5 values agree on its sign. They span 29 kJ/mol, or 111% of ωB97M-V's.", "its_parts_kJ_per_mol": {"ωB97M-V electronic energy": -14.9, "spin–orbit shift": 0.0, "PBE0-D3(BJ) zero-point energy": -6.9, "heating to 298 K": -4.2}, "PBE0-D3(BJ)_entropy_at_298_K_J_per_mol_K": -125, "ωB97M-V_Gibbs_energy_at_1_bar_kJ_per_mol": {"298 K": 11, "500 K": 38, "700 K": 66}, "D3(BJ)_dispersion's_part_of_PBE0's_value_kJ_per_mol": -6.4}, "saddle_in_PBE0-D3(BJ)": {"imaginary_wavenumber_cm⁻¹": 573, "breaking": [{"bond": "F–H", "length_Å": 1.119, "order": 0.41}, {"bond": "Y–C", "length_Å": 3.634, "order": 0.02}], "forming": [{"bond": "C–H", "length_Å": 1.473, "order": 0.31}, {"bond": "Y–F", "length_Å": 2.234, "order": 0.35}], "moving_hydrogen's_intrinsic_charge_e": 0.39, "centre's_intrinsic_charge_e": 1.33, "atoms_Å": "Y 0.000 0.000 0.000; C 0.545 1.212 2.275; C -0.575 1.879 1.737; C -0.160 2.555 0.572; C 1.215 2.302 0.390; C 1.650 1.474 1.445; H 0.554 0.600 3.166; H -1.570 1.883 2.156; H -0.783 3.169 -0.062; H 1.831 2.690 -0.409; H 2.648 1.088 1.582; C -1.529 -0.828 -1.998; C -1.978 0.471 -1.671; C -2.565 0.415 -0.391; C -2.456 -0.908 0.081; C -1.822 -1.677 -0.918; H -1.049 -1.116 -2.922; H -1.918 1.344 -2.304; H -3.018 1.242 0.133; H -2.814 -1.274 1.033; H -1.587 -2.729 -0.851; C 2.470 -2.574 -0.692; C 3.351 -1.510 -0.311; C 2.965 -0.364 -0.975; C 1.857 -0.687 -1.819; C 1.593 -2.054 -1.684; H 2.639 -3.627 -0.506; H 4.139 -1.587 0.424; H 3.419 0.611 -0.879; H 1.404 -0.029 -2.555; H 0.840 -2.617 -2.214; F 0.747 -1.811 1.074; H 1.509 -2.230 0.369"}}, "rates": {"method": "Transition-state theory for this one path, with no tunnelling or recrossing, for a free precursor molecule in 100 Pa of the co-reactant. It's capped where the step or its reverse would outrun the collisions of hard spheres 5 Å across. Where the two bind by over about 90 kJ/mol, most of the precursor can be held as their complex, and reacts more slowly than this. It's the forward rate alone, in the high-pressure limit, so a small molecule at a reactor's pressure can be far slower, and a surface far faster. The rates aren't checked against measurements, and an error of 10 kJ/mol changes one 8-fold at 300 °C. The methods share their entropies, whose error can be tenfold too, and isn't in the spread.", "200 °C": {"log10_of_the_rate_per_s": {"ωB97M-V": 6.2, "PBE0-D3(BJ)": 6.9, "r²SCAN-D4": 6.9, "ωB97M(2)": 5.5, "CCSD(T)": 5.3}, "spread_across_methods_in_powers_of_ten": 1.7, "at the cap that the reactants' meeting sets": ["PBE0-D3(BJ)", "r²SCAN-D4"], "in_ωB97M-V": {"set_by": "the saddle", "ΔH_kJ_per_mol": -27, "log10_of_the_prefactor_of_exp(−ΔH/RT)_per_s": 3.2}}, "300 °C": {"log10_of_the_rate_per_s": {"ωB97M-V": 5.7, "PBE0-D3(BJ)": 6.3, "r²SCAN-D4": 6.9, "ωB97M(2)": 5.2, "CCSD(T)": 4.9}, "spread_across_methods_in_powers_of_ten": 2.0, "at the cap that the reactants' meeting sets": ["r²SCAN-D4"], "in_ωB97M-V": {"set_by": "the saddle", "ΔH_kJ_per_mol": -26, "log10_of_the_prefactor_of_exp(−ΔH/RT)_per_s": 3.3}}, "400 °C": {"log10_of_the_rate_per_s": {"ωB97M-V": 5.3, "PBE0-D3(BJ)": 5.9, "r²SCAN-D4": 6.9, "ωB97M(2)": 4.9, "CCSD(T)": 4.7}, "spread_across_methods_in_powers_of_ten": 2.2, "at the cap that the reactants' meeting sets": ["r²SCAN-D4"], "in_ωB97M-V": {"set_by": "the saddle", "ΔH_kJ_per_mol": -26, "log10_of_the_prefactor_of_exp(−ΔH/RT)_per_s": 3.3}}}, "species": [{"species": "YCp3", "name": "tris(cyclopentadienyl)yttrium", "formula": "C15H15Y", "spin": "singlet", "starts_relaxed": {"by the learned potential": 32, "by DFT, until clearly higher": 1}, "in_PBE0-D3(BJ)": {"bonds_to_the_centre": [{"ligand": "Cp", "count": 3, "binds": "by 5 of its 5 possible donor atoms", "distances_Å": {"Y–C": [2.656, 2.656, 2.673, 2.674, 2.71]}, "sum_of_those_bonds'_orders": 0.99, "ligand's_intrinsic_charge_e": -0.42}], "angles_degrees": {"Cp–Y–Cp": [120]}, "centre's_charge_e": {"intrinsic": 1.26, "Bader": 1.95}, "dipole_moment_D": 0.0, "highest_filled_level_eV": -5.59, "orbital_gap_eV": 4.24, "zero_point_energy_kJ_per_mol": 661.1, "entropy_at_298_K_J_per_mol_K": 484, "strongest_harmonic_infrared_bands_[cm⁻¹,km/mol]": [[229, 22], [281, 79], [793, 476], [804, 174], [1041, 89]], "atoms_Å": "Y 0.000 0.000 0.000; C 0.052 1.535 2.188; C -0.805 2.228 1.315; C -0.048 2.664 0.214; C 1.295 2.279 0.428; C 1.357 1.582 1.646; H -0.228 1.089 3.132; H -1.864 2.375 1.453; H -0.419 3.237 -0.625; H 2.125 2.491 -0.228; H 2.243 1.162 2.096; C -2.144 -0.526 -1.505; C -2.591 0.342 -0.482; C -2.529 -0.355 0.735; C -2.044 -1.657 0.468; C -1.835 -1.766 -0.918; H -2.096 -0.293 -2.560; H -2.926 1.358 -0.619; H -2.809 0.028 1.704; H -1.906 -2.444 1.195; H -1.474 -2.639 -1.436; C 1.263 -2.271 -0.556; C 2.141 -1.571 0.303; C 2.639 -0.459 -0.398; C 2.040 -0.441 -1.670; C 1.200 -1.574 -1.773; H 0.740 -3.185 -0.316; H 2.419 -1.867 1.305; H 3.338 0.268 -0.017; H 2.227 0.284 -2.449; H 0.621 -1.854 -2.639"}}, {"species": "HF", "name": "hydrogen fluoride", "formula": "HF", "smiles": "F", "spin": "singlet"}, {"species": "YCp2F", "name": "bis(cyclopentadienyl)fluoroyttrium", "formula": "C10H10FY", "spin": "singlet", "starts_relaxed": {"by the learned potential": 32, "by DFT, until clearly higher": 1}, "in_PBE0-D3(BJ)": {"bonds_to_the_centre": [{"ligand": "Cp", "count": 2, "binds": "by 5 of its 5 possible donor atoms", "distances_Å": {"Y–C": [2.626, 2.629, 2.63, 2.631, 2.647]}, "sum_of_those_bonds'_orders": 1.0, "ligand's_intrinsic_charge_e": -0.42}, {"ligand": "F", "count": 1, "distances_Å": {"Y–F": 2.009}, "bond_order": 0.76, "relaxed_force_constant_N_per_m": 271, "ligand's_intrinsic_charge_e": -0.56}], "angles_degrees": {"Cp–Y–Cp": [132], "Cp–Y–F": [114]}, "centre's_charge_e": {"intrinsic": 1.41, "Bader": 2.07}, "dipole_moment_D": 2.06, "highest_filled_level_eV": -6.65, "orbital_gap_eV": 5.23, "zero_point_energy_kJ_per_mol": 443.8, "entropy_at_298_K_J_per_mol_K": 458, "strongest_harmonic_infrared_bands_[cm⁻¹,km/mol]": [[321, 66], [544, 124], [788, 40], [798, 365], [1039, 74]], "atoms_Å": "Y 0.000 0.000 0.000; C 2.028 1.138 1.221; C 2.076 -0.214 1.599; C 0.946 -0.481 2.406; C 0.212 0.715 2.540; C 0.870 1.714 1.796; H 2.751 1.646 0.599; H 2.834 -0.926 1.307; H 0.710 -1.426 2.876; H -0.699 0.841 3.106; H 0.565 2.748 1.714; C -2.060 -0.149 -1.634; C -2.136 1.128 -1.038; C -2.440 0.958 0.331; C -2.532 -0.424 0.585; C -2.296 -1.107 -0.631; H -1.831 -0.356 -2.668; H -2.021 2.074 -1.549; H -2.580 1.748 1.053; H -2.768 -0.880 1.535; H -2.312 -2.179 -0.773; F 1.126 -0.690 -1.514"}}, {"species": "CpH", "name": "cyclopentadiene", "formula": "C5H6", "smiles": "C1=CCC=C1", "spin": "singlet"}], "run_times": ["search over shapes, conformers and spins, with the learned potential OrbMol-v2, 4 runs (2 to 31 atoms): 10 to 193 s each on 4 vCPUs (AMD EPYC, Intel Xeon).", "PBE0-D3(BJ) relaxations and vibrations, in the DFT code, 2 runs (22 to 31 atoms): 139 to 228 s each on 16 vCPUs (AMD EPYC).", "single points in four functionals, with PBE0's charges and bond orders, in the DFT code, 3 runs (22 to 33 atoms): 88 to 197 s each on 16 vCPUs (AMD EPYC).", "PBE0-D3(BJ) relaxations and vibrations, in the DFT code, 2 runs (2 to 11 atoms): 4 to 23 s each on 4 vCPUs (AMD EPYC).", "single points in four functionals, with PBE0's charges and bond orders, in the DFT code, 2 runs (2 to 11 atoms): 9 to 40 s each on 4 vCPUs (AMD EPYC).", "PBE0 single points without and with spin–orbit coupling, in the DFT code, 2 runs (31 to 33 atoms): 17 to 23 s each on 16 vCPUs (AMD EPYC).", "CCSD(T) in a triple-zeta basis, and MP2 in a quadruple-zeta one, in the DFT code, 2 runs (22 to 31 atoms): 31 to 110 s each on one H200.", "PBE0 single points without and with spin–orbit coupling, in the DFT code, 2 runs (2 to 11 atoms): 3 to 6 s each on 4 vCPUs (AMD EPYC).", "CCSD(T) in a triple-zeta basis, and MP2 in a quadruple-zeta one, in the DFT code (2 atoms): 3 s on 4 vCPUs (AMD EPYC).", "PBE0 single points without and with spin–orbit coupling, in the DFT code (22 atoms): 18 s on 8 vCPUs (AMD EPYC).", "CCSD(T) in a triple-zeta basis, and MP2 in a quadruple-zeta one, in the DFT code (11 atoms): 24 s on 8 vCPUs (AMD EPYC).", "search for the saddle point, with the learned potential OrbMol-v2 (33 atoms): 1,328 s on 4 vCPUs (AMD EPYC).", "PBE0-D3(BJ) saddle search and vibrations, in the DFT code (33 atoms): 648 s on 16 vCPUs (AMD EPYC).", "CCSD(T) in a triple-zeta basis, and MP2 in a quadruple-zeta one, in the DFT code (33 atoms): 125 s on one H100."]}